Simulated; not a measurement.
{"formula": "Tl4PbTe3", "space_group": "I4/mcm", "property": "relaxed structure and ground state", "method": {"name": "BLYP", "program": "dft", "in_general": "The crystal is relaxed with density functional theory in a plane-wave PAW code, using BLYP, a GGA functional, with spin. DFT starts from a learned potential's guess (PET-MAD or PET-OMat) where that lies near the starting structure, and from the starting structure too where the guess goes far. A few collinear magnetic orders are tried wherever a moment survives, and the relaxation keeps the starting symmetry unless such an order lowers it. All this is at 0 K, for perfectly ordered crystals, without zero-point energy, spin–orbit coupling, a Hubbard U or long-range dispersion forces.", "caveats": ["Spin–orbit coupling, which is left out, may narrow or close this gap. In our tests on 186 insulators with lead, pooled over methods from PBE and r²SCAN to hybrids and G₀W₀, it took 0.3 eV off the gap in the median, and up to 1.4."]}, "values": {"volume_Å3_per_atom": 38.24, "density_g_per_cm3": 7.64, "formation_energy_eV_per_atom": -0.369, "band_gap_eV": 0.41, "least_direct_gap_eV": 0.41, "magnetic_order": "none"}, "structure": {"cell": {"a": 9.284, "c": 14.194}, "sites": [["Tl", "16l", 0.1472, 0.6472, 0.1547], ["Pb", "4c", 0, 0, 0], ["Te", "4a", 0, 0, 0.25], ["Te", "8h", 0.3305, 0.8305, 0]], "relaxed_in": "BLYP", "starting_structure": "a measured one from the Crystallography Open Database", "before_relaxation": {"space_group": "I4/mcm", "cell": {"a": 8.849, "c": 13.059}, "sites": [["Tl", "16l", 0.1476, 0.6476, 0.162], ["Pb", "4c", 0, 0, 0], ["Te", "4a", 0, 0, 0.25], ["Te", "8h", 0.336, 0.836, 0]]}}, "measured": ["Measured at an unlisted temperature: a = 8.849 Å and c = 13.059 Å (Inorganic Materials (USSR) 24, 1265, 1988; COD 1539243). The relaxed volume is 19.6% larger. In the measured cell, the relaxed fractional coordinates put every atom within 0.10 Å of its measured place."], "notes_on_the_results": {"notes": ["Relaxed Tl₄PbTe₃: space group I4/mcm, 16 atoms in the primitive cell, 38.24 Å³ per atom, 7.64 g/cm³", "Neighbours: Tl has 5 Te (1 at 3.26, 2 at 3.68 and 2 at 3.80 Å). Pb has 6 Te (4 at 3.45 and 2 at 3.55 Å) [PbTe₆ octahedron]. Te1 has 2 Pb at 3.55 Å and 8 Tl at 3.80 Å. Te2 has 6 Tl (2 at 3.26 and 4 at 3.68 Å) and 2 Pb at 3.45 Å. The shortest Tl–Tl distance is 3.82 Å.", "Formation energy: −0.369 eV per atom, from hcp Tl (space group P6_3/mmc), fcc Pb (space group Fm-3m) and trigonal Te (space group P3_121).", "Magnetism: no moments survive from a start with parallel spins.", "Band gap (BLYP): 0.41 eV, direct, at Γ. Spin–orbit coupling, which is left out, may narrow or close this gap. In our tests on 186 insulators with lead, pooled over methods from PBE and r²SCAN to hybrids and G₀W₀, it took 0.3 eV off the gap in the median, and up to 1.4."]}, "run_times": {"this_calculation": ["BLYP single point, 3 runs (16 atoms): from 8 s (3×3×3 k-mesh, light settings) to 15 s (16 k-points, spin-polarised) on 4 vCPUs (Intel Xeon), summing to 35 s.", "BLYP relaxation, 2 runs (16 atoms, 75 k-points): 7 s (6 steps) and 8 s (4 steps) on 16 vCPUs (AMD EPYC).", "BLYP relaxation (16 atoms, 32 k-points, 5 steps): 21 s on 4 vCPUs (Intel Xeon).", "BLYP single point with band energies (16 atoms, 75 k-points, bands at 42 k-points): 11 s on 16 vCPUs (Intel Xeon).", "BLYP single point with band energies (16 atoms, 75 k-points, bands at 12 k-points): 25 s on 4 vCPUs (Intel Xeon).", "Together these used 12 vCPU-minutes."]}}